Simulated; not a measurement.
{"property": "how strain changes a hop's barrier", "host": "anatase TiO2", "formula": "TiO2", "defect": "an interstitial C", "symbol": "C_i", "method": "Plane-wave PAW DFT, in a supercell of 162 sites with one k-point away from Γ, Gaussian smearing of 0.01 eV and no symmetry, at 0 K and without vibrations, dispersion or spin–orbit coupling. The starts are the lowest form and the highest saddle of the lowest path for long-range travel that a search with elastic bands had found in r²SCAN, without strain and with an older build. r²SCAN relaxed the atoms to 0.005 eV/Å without strain, and to 0.01 at each strain of the series. The saddle, to twice those forces, came from a minimum-mode search that tested its curvature and order once but not its ends, and was mostly followed by relaxations across that mode and our own Newton steps along it. HSE06 and PBEsol each moved the atoms again, without strain. Each method has its own lattice and elastic constants, and its cutoff's middle is 570 eV in r²SCAN, 510 eV in HSE06 and 510 eV in PBEsol. Each relaxed cell was searched for lower electronic states. A strained one starts from the unstrained structure and magnetic order, so another form may come lower under strain. Dipoles come from the stress less the perfect supercell's, averaged over the defect's own symmetry. Charged formation energies have Kumagai and Oba's correction, with r²SCAN's static permittivity and its slope in the strain. Their dipoles take the band edge's own slope, in place of the program's estimated offset. A barrier is a plain difference of energies.", "known_error": "This kind missed its check against measurements. The main methods missed five measured migration volumes, all small, by 93% of their mean size on average. Only one was in a host with a gap, germanium, where r²SCAN has the right sign but over twice the size. No saddle's anisotropy was checked. A migration volume can depend on the supercell's size, mostly in oxides and Ge. In r²SCAN a larger supercell changed 13 of 77 migration volumes by over 10% and 0.5 Å³, with a median of 19% among those. Ten of them were among the 32 in oxides, and two among the five in Ge.", "definitions": "Strain and stress are positive in tension. The conventional cell's a lies along x and its b in the plane of x and y, and tensors are listed as xx, yy, zz, yz, xz and xy. The elastic dipole is minus the formation energy's slope in the strain, with the atoms' chemical potentials fixed. The relaxation volume is that energy's slope in the pressure, where 1 Å³ is 6.24 meV/GPa. It's the crystal's change of volume at a fixed number of sites. An atom's listed neighbours are only its nearest, and may leave out bonds that are over about a tenth longer. A charged defect's values depend on where its electrons go, and have the Fermi level tied to the valence band's top unless they name the conduction band. Where a strain splits either edge, dipoles and slopes take its mean. The barrier is the saddle's energy over the lowest form's, which needn't lie beside it, and leaves out the defect's formation. The migration dipole is the saddle's less the mean over the lowest form's orientations, and a positive migration volume means that pressure raises the barrier. Under biaxial strain the crystal is a film on the named plane with a free face, and under uniaxial stress a bar along the named direction with free sides, both by linear elasticity. Slopes are for the printed orientation under each equivalent plane or direction. The series takes at each sign the one that lowers the energy most, as if the defect could turn, and does so for the form and the saddle separately, so it gives the easiest copy of this hop, which needn't be enough for long-range travel. The barrier's slopes hold only while a strain splits the lowest form's orientations by less than kT.", "notes": ["This host's static permittivity grows quickly under tension, and its inverse is extrapolated linearly, so charged states' values there are less sure.", "This charge needn't be the stable one at a given Fermi level."], "host_crystal": {"space_group": "I4_1/amd", "a_b_c_Å": {"r²SCAN": [3.777, 3.777, 9.581], "HSE06": [3.759, 3.759, 9.586], "PBEsol": [3.77, 3.77, 9.553]}, "volume_per_atom_Å3": {"r²SCAN": 11.39, "HSE06": 11.29, "PBEsol": 11.31}, "bulk_modulus_GPa": {"r²SCAN": 189, "HSE06": 201, "PBEsol": 181}, "elastic_constants_in_r²SCAN_GPa": {"C11": 363, "C12": 159, "C13": 152, "C33": 209, "C44": 51, "C66": 65}, "band_gap_eV": {"r²SCAN": 2.52, "HSE06": 3.71, "PBEsol": 2.1}, "gap_under_pressure_meV_per_GPa": {"r²SCAN": -3.4, "HSE06": -1.3, "PBEsol": -7.5}}, "lowest_form": {"charge": 4, "net_spin_μB": 0, "structure_in_r²SCAN": {"point_group_within_0.1_Å": "m", "in_words": "One C lies between the sites, with 3 O at 1.27 to 1.30 Å. The host's other largest moves are O by 0.78 Å, O by 0.78 Å and O by 0.36 Å.", "nearest_atoms_Å": ["C 0.00 0.00 0.00", "O 1.15 -0.53 0.10", "O -1.16 -0.53 0.10", "O 0.00 1.28 -0.21", "O 0.00 -2.76 -0.54"]}, "Bader_charges_and_volumes_in_r²SCAN": "C +2.38 e and 2.7 Å³; the perfect host's O -1.19 e and 13.6 Å³; the perfect host's Ti +2.37 e and 6.9 Å³", "elastic_dipole_eV": {"r²SCAN": [16.3, 19.1, 18.2, -0.5, 0.0, 0.0], "HSE06": [17.2, 20.4, 19.1, -0.5, 0.0, 0.0], "PBEsol": [16.0, 18.5, 17.5, -0.5, 0.0, 0.0]}, "relaxation_volume_Å3": {"r²SCAN": 15.2, "HSE06": 15.2, "PBEsol": 15.4}, "relaxation_volume_with_the_Fermi_level_at_the_conduction_band_Å3": {"r²SCAN": 13.0, "HSE06": 14.3, "PBEsol": 10.6}}, "saddle": {"charge": 4, "net_spin_μB": 0, "structure_in_r²SCAN": {"point_group_within_0.1_Å": "1", "in_words": "One C lies between the sites, with 4 O at 1.32 to 1.57 Å. The host's other largest moves are O by 0.75 Å, O by 0.69 Å, Ti by 0.35 Å and Ti by 0.33 Å.", "nearest_atoms_Å": ["C 0.00 0.00 0.00", "O 0.75 -0.60 0.90", "O -0.69 -0.59 -0.95", "O -0.79 1.03 0.68", "O 0.88 1.07 -0.75", "Ti 1.18 1.53 1.28", "Ti -1.07 1.51 -1.40"]}, "Bader_charges_and_volumes_in_r²SCAN": "C +2.08 e and 2.5 Å³", "elastic_dipole_eV": {"r²SCAN": [20.2, 21.9, 18.8, -0.2, 0.8, 0.2], "HSE06": [21.2, 23.1, 20.1, -0.5, 0.9, 0.4], "PBEsol": [19.7, 21.5, 18.1, -0.2, 0.7, 0.3]}, "relaxation_volume_Å3": {"r²SCAN": 16.5, "HSE06": 16.7, "PBEsol": 16.7}, "relaxation_volume_with_the_Fermi_level_at_the_conduction_band_Å3": {"r²SCAN": 14.3, "HSE06": 15.8, "PBEsol": 11.9}}, "hop": {"largest_moves_between_its_ends": "C by (-0.9, 0.0, 1.0) Å", "barrier_eV": {"r²SCAN": 1.35, "HSE06": 1.24, "PBEsol": 1.19}, "migration_dipole_eV": {"r²SCAN": [2.6, 4.3, 0.7, -0.2, 0.8, 0.2], "HSE06": [2.5, 4.4, 1.0, -0.5, 0.9, 0.4], "PBEsol": [2.6, 4.3, 0.8, -0.2, 0.7, 0.3]}, "migration_volume_Å3": {"r²SCAN": 1.4, "HSE06": 1.6, "PBEsol": 1.4}, "slopes_of_the_barrier": {"meV_per_%_of_biaxial_strain": {"(0 0 1)": {"r²SCAN": -59, "HSE06": -55, "PBEsol": -57}}, "meV_per_%_of_strain_under_uniaxial_stress": {"[1 0 0]": {"r²SCAN": -14, "HSE06": -10, "PBEsol": -13}, "[0 1 0]": {"r²SCAN": -34, "HSE06": -33, "PBEsol": -34}}}, "classical_rates_with_an_assumed_prefactor_of_1e13_per_s": {"at_400_°C": {"log10_of_hops_per_s": {"r²SCAN": 2.9, "HSE06": 3.7, "PBEsol": 4.1}, "factor_at_1_GPa_of_pressure": {"r²SCAN": 0.86, "HSE06": 0.84, "PBEsol": 0.86}, "range_of_the_methods_in_decades": 1.2}}}, "agreement_of_the_methods": "Each of the defect's volumes and slopes has 3 methods. Of the 8 that aren't close to zero, they agree on every sign, and their range is a median 10% of the largest size.", "series_in_r²SCAN": {"hydrostatic_pressure": {"volume_change_%": [-1.5, 0.0, 1.5], "pressure_GPa": [2.9, 0.0, -2.78], "lowest_form": {"mean_distance_from_C_to_its_3_nearest_O_Å": [1.281, 1.282, 1.283]}, "saddle": {"mean_distance_from_C_to_its_3_nearest_O_Å": [1.363, 1.366, 1.368]}, "barrier_eV": [1.374, 1.351, 1.325]}, "biaxial_strain_on_(0 0 1)": {"strain_%": [-2.0, -1.0, 0.0, 1.0, 2.0], "stress_GPa": [-5.89, -2.97, 0.0, 3.04, 6.17], "volume_change_per_unit_strain": 0.54, "lowest_form": {"mean_distance_from_C_to_its_3_nearest_O_Å": [1.277, 1.28, 1.282, 1.284, 1.286]}, "saddle": {"mean_distance_from_C_to_its_3_nearest_O_Å": [1.351, 1.359, 1.366, 1.374, 1.382]}, "barrier_eV": [1.465, 1.407, 1.351, 1.288, 1.212]}, "uniaxial_stress_along_[1 0 0]_unless_another_is_named": {"strain_%": [-1.0, 0.0, 1.0], "stress_GPa": [-2.46, 0.0, 2.42], "volume_change_per_unit_strain": 0.22, "lowest_form": {"direction": ["[1 0 0]", null, "[0 1 0]"], "mean_distance_from_C_to_its_3_nearest_O_Å": [1.281, 1.282, 1.283]}, "saddle": {"direction": ["[1 0 0]", null, "[0 1 0]"], "mean_distance_from_C_to_its_3_nearest_O_Å": [1.37, 1.366, 1.378]}, "barrier_eV": [1.38, 1.351, 1.335]}}, "run_times": ["r²SCAN relaxation and search for lower states of the perfect supercell, in the DFT code (162 atoms): 199 s on 8 vCPUs (AMD EPYC).", "r²SCAN relaxation and search for lower states, in the DFT code (163 atoms): 331 s on 8 vCPUs (AMD EPYC).", "r²SCAN relaxations and searches for lower states under strain of the perfect supercell, in the DFT code, 4 runs (162 atoms): 384 to 749 s each on 8 vCPUs (AMD EPYC).", "r²SCAN relaxations and searches for lower states under strain, in the DFT code (163 atoms): 2,763 s on 8 vCPUs (Intel Xeon).", "r²SCAN saddle search and search for lower states, in the DFT code (163 atoms): 1,351 s on 8 vCPUs (AMD EPYC).", "r²SCAN saddle searches and searches for lower states under strain, in the DFT code (163 atoms): 7,233 s on 8 vCPUs (Intel Xeon).", "HSE06 relaxation and search for lower states of the perfect supercell, in the DFT code (162 atoms): 39 s on one H200.", "HSE06 relaxation and search for lower states, in the DFT code (163 atoms): 34 s on one H200.", "HSE06 saddle search and search for lower states, in the DFT code (163 atoms): 93 s on one H200.", "PBEsol relaxation and search for lower states of the perfect supercell, in the DFT code (162 atoms): 100 s on 8 vCPUs (AMD EPYC).", "PBEsol relaxation and search for lower states, in the DFT code (163 atoms): 115 s on 8 vCPUs (AMD EPYC).", "PBEsol saddle search and search for lower states, in the DFT code (163 atoms): 156 s on 8 vCPUs (AMD EPYC)."]}